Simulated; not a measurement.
{"material": "amorphous Al₀.₈Sc₀.₂O₁.₅ on GaN", "family": "amorphous insulators on GaN and silicon carbide", "design": {"channel": "GaN", "host": "Al", "guest": "Sc", "share": 0.2, "nitrogen": 0}, "what": "one periodic stack of amorphous Al₀.₈Sc₀.₂O₁.₅ and GaN(0001), with two interfaces", "formula": "Al40Ga120Sc10H18N120O84", "method": "Quenched from the melt with the learned potential PET-MAD, and partly relaxed in r²SCAN with the channel's inner planes held. The barriers use this stack's line-up, HSE06 edges for the channel, and dielectric-dependent PBE0 edges for the vibrating glass. The channel is two mirrored halves, whose backs are capped with hydrogen and face each other across a gap.", "check_against_measurements": {"summary": "Barriers for holes were compared with 18 photoemission values from three groups, mostly of simple oxides on GaN. A change of insulator within one group's values was 0.63 eV off, against 1.03 eV for predicting no change, but among the metal oxides alone it was hardly better than predicting no change. Barriers for electrons failed the same check (1.6 eV off, no better than no change), and oxynitrides, the interface's own dipole and the other properties are unchecked.", "properties": {"barrier for holes": {"bar": "missed, with an error in a change of 0.63 eV, where 0.5 was allowed and predicting no change gives 1.03", "least_change_taken_as_resolved": "0.65 eV"}}, "failed": {"barrier for electrons": "an error in a change of 1.63 eV, against a bar of 0.50 and 1.60 for predicting no change"}}, "known_limit": "Against 12 measured cases on GaN and SiC, ten of this method's conduction edges were within about 0.8 eV, as often high as low. MgO's was about 3 eV too low, and that of an oxide of Al and Ti 1.5 eV too high. So a change in the barrier for electrons between insulators was no better than predicting none.", "caveats": ["By our own rule, a cell is partly crystallised if its cations' strongest Bragg peak is over half a perfect crystal's. Glassy ones have 0.15 to 0.4 of it, and some lie between.", "The hybrid's gaps of these glasses can miss those of real films by about 2 eV either way. Silica's is 9.9 eV against a measured 8.9 (Afanas'ev and Stesmans, 2000), and MgO's barriers on GaN are 2.3 eV for holes and 0.1 for electrons, against a measured 1.2 and 2.8 (Supardan and colleagues, 2019)."], "against_photoemission": "This very pair wasn't compared. In the check's Al₂O₃ on GaN, the insulator's conduction edge over the channel's valence edge is 0.13 eV above the median of 3 series of measurements (whose values span 0.8 eV), and the barrier for holes is within 0.1 eV of the median of 2 series of measurements (whose values span 0.8 eV). This design may miss by another amount.", "quench_ps": 13.8, "partly_crystallised": false, "strongest_bragg_peak_of_the_cations": 0.182, "barriers_ev": {"electrons": 2.554, "holes": 1.273}, "r2scan_gap_at_one_k_point_ev": 2.304, "largest_force_left_ev_angstrom": 0.123, "structure_from_learned_potential": {"lattice_angstrom": [[9.567, 5.524, 0.0], [-9.567, 5.524, 0.0], [0.0, 0.0, 45.983]], "sites_fractional": [["Ga", 1.0, 0.4946, 0.6083], ["Ga", 0.1686, 0.8287, 0.6092], ["Ga", 0.0021, 0.9992, 0.6104], ["Ga", 0.1641, 0.3288, 0.6119], ["Ga", 0.3285, 0.6612, 0.6125], ["Ga", 0.3324, 0.1663, 0.6098], ["Ga", 0.4982, 0.4954, 0.612], ["Ga", 0.6648, 0.8258, 0.6069], ["Ga", 0.4962, 0.9911, 0.6114], ["Ga", 0.6634, 0.3265, 0.6086], ["Ga", 0.8334, 0.6646, 0.607], ["Ga", 0.8289, 0.1556, 0.6132], ["N", 0.1655, 0.6626, 0.5955], ["N", 0.3348, 0.9989, 0.5964], ["N", 0.1663, 0.1667, 0.5958], ["N", 0.3317, 0.4963, 0.5979], ["N", 0.495, 0.8245, 0.596], ["N", 0.4991, 0.3315, 0.5964], ["N", 0.6634, 0.6585, 0.5952], ["N", 0.8339, 0.995, 0.5961], ["N", 0.665, 0.1591, 0.5974], ["N", 0.8319, 0.4952, 0.5954], ["N", 0.002, 0.8319, 0.5962], ["N", 0.9948, 0.3233, 0.5974], ["Ga", 0.1672, 0.6665, 0.5534], ["Ga", 0.3342, 0.0004, 0.5539], ["Ga", 0.1667, 0.1673, 0.5538], ["Ga", 0.3331, 0.4998, 0.5548], ["Ga", 0.4982, 0.8318, 0.5538], ["Ga", 0.4996, 0.3335, 0.5538], ["Ga", 0.6654, 0.6649, 0.553], ["Ga", 0.8342, 0.0004, 0.5537], ["Ga", 0.6668, 0.1649, 0.5543], ["Ga", 0.8334, 0.4991, 0.5531], ["Ga", 0.0009, 0.8341, 0.5535], ["Ga", 0.9992, 0.3309, 0.5544], ["N", 0.0, 0.5, 0.5398], ["N", 0.1667, 0.8333, 0.5398], ["N", 0.0, 0.0, 0.5398], ["N", 0.1667, 0.3333, 0.5398], ["N", 0.3333, 0.6667, 0.5398], ["N", 0.3333, 0.1667, 0.5398], ["N", 0.5, 0.5, 0.5398], ["N", 0.6667, 0.8333, 0.5398], ["N", 0.5, 0.0, 0.5398], ["N", 0.6667, 0.3333, 0.5398], ["N", 0.8333, 0.6667, 0.5398], ["N", 0.8333, 0.1667, 0.5398], ["Ga", 0.0, 0.5, 0.4972], ["Ga", 0.1667, 0.8333, 0.4972], ["Ga", 0.0, 0.0, 0.4972], ["Ga", 0.1667, 0.3333, 0.4972], ["Ga", 0.3333, 0.6667, 0.4972], ["Ga", 0.3333, 0.1667, 0.4972], ["Ga", 0.5, 0.5, 0.4972], ["Ga", 0.6667, 0.8333, 0.4972], ["Ga", 0.5, 0.0, 0.4972], ["Ga", 0.6667, 0.3333, 0.4972], ["Ga", 0.8333, 0.6667, 0.4972], ["Ga", 0.8333, 0.1667, 0.4972], ["N", 0.1667, 0.6667, 0.4833], ["N", 0.3333, 1.0, 0.4833], ["N", 0.1667, 0.1667, 0.4833], ["N", 0.3333, 0.5, 0.4833], ["N", 0.5, 0.8333, 0.4833], ["N", 0.5, 0.3333, 0.4833], ["N", 0.6667, 0.6667, 0.4833], ["N", 0.8333, 1.0, 0.4833], ["N", 0.6667, 0.1667, 0.4833], ["N", 0.8333, 0.5, 0.4833], ["N", 0.0, 0.8333, 0.4833], ["N", 1.0, 0.3333, 0.4833], ["Ga", 0.1667, 0.6667, 0.4407], ["Ga", 0.3333, 1.0, 0.4407], ["Ga", 0.1667, 0.1667, 0.4407], ["Ga", 0.3333, 0.5, 0.4407], ["Ga", 0.5, 0.8333, 0.4407], ["Ga", 0.5, 0.3333, 0.4407], ["Ga", 0.6667, 0.6667, 0.4407], ["Ga", 0.8333, 1.0, 0.4407], ["Ga", 0.6667, 0.1667, 0.4407], ["Ga", 0.8333, 0.5, 0.4407], ["Ga", 0.0, 0.8333, 0.4407], ["Ga", 1.0, 0.3333, 0.4407], ["N", 0.0, 0.5, 0.4268], ["N", 0.1667, 0.8333, 0.4268], ["N", 0.0, 0.0, 0.4268], ["N", 0.1667, 0.3333, 0.4268], ["N", 0.3333, 0.6667, 0.4268], ["N", 0.3333, 0.1667, 0.4268], ["N", 0.5, 0.5, 0.4268], ["N", 0.6667, 0.8333, 0.4268], ["N", 0.5, 0.0, 0.4268], ["N", 0.6667, 0.3333, 0.4268], ["N", 0.8333, 0.6667, 0.4268], ["N", 0.8333, 0.1667, 0.4268], ["Ga", 0.0, 0.5, 0.3842], ["Ga", 0.1667, 0.8333, 0.3842], ["Ga", 0.0, 0.0, 0.3842], ["Ga", 0.1667, 0.3333, 0.3842], ["Ga", 0.3333, 0.6667, 0.3842], ["Ga", 0.3333, 0.1667, 0.3842], ["Ga", 0.5, 0.5, 0.3842], ["Ga", 0.6667, 0.8333, 0.3842], ["Ga", 0.5, 0.0, 0.3842], ["Ga", 0.6667, 0.3333, 0.3842], ["Ga", 0.8333, 0.6667, 0.3842], ["Ga", 0.8333, 0.1667, 0.3842], ["N", 0.1667, 0.6667, 0.3703], ["N", 0.3333, 1.0, 0.3703], ["N", 0.1667, 0.1667, 0.3703], ["N", 0.3333, 0.5, 0.3703], ["N", 0.5, 0.8333, 0.3703], ["N", 0.5, 0.3333, 0.3703], ["N", 0.6667, 0.6667, 0.3703], ["N", 0.8333, 1.0, 0.3703], ["N", 0.6667, 0.1667, 0.3703], ["N", 0.8333, 0.5, 0.3703], ["N", 0.0, 0.8333, 0.3703], ["N", 1.0, 0.3333, 0.3703], ["H", 0.3333, 1.0, 0.3481], ["H", 0.1667, 0.1667, 0.3481], ["H", 0.3333, 0.5, 0.3481], ["H", 0.5, 0.8333, 0.3481], ["H", 0.6667, 0.6667, 0.3481], ["H", 0.6667, 0.1667, 0.3481], ["H", 0.8333, 0.5, 0.3481], ["H", 0.0, 0.8333, 0.3481], ["H", 1.0, 0.3333, 0.3481], ["Ga", 0.0129, 0.5018, 0.0034], ["Ga", 0.1718, 0.8354, 0.9984], ["Ga", 0.9958, 0.9996, 0.9971], ["Ga", 0.1824, 0.3439, 0.9966], ["Ga", 0.3425, 0.6772, 0.0023], ["Ga", 0.3415, 0.1771, 0.9967], ["Ga", 0.5162, 0.5101, 0.0009], ["Ga", 0.6646, 0.84, 0.0042], ["Ga", 0.5015, 0.0075, 0.0002], ["Ga", 0.6695, 0.3366, 0.0009], ["Ga", 0.8464, 0.6716, 0.0], ["Ga", 0.8376, 0.1738, 0.9994], ["N", 0.1741, 0.6748, 0.0154], ["N", 0.3311, 0.0062, 0.0133], ["N", 0.1684, 0.1694, 0.0098], ["N", 0.3442, 0.5074, 0.0136], ["N", 0.4993, 0.8429, 0.0169], ["N", 0.5042, 0.3377, 0.0147], ["N", 0.6803, 0.6776, 0.0142], ["N", 0.8376, 0.0079, 0.0141], ["N", 0.6715, 0.171, 0.0137], ["N", 0.8406, 0.5009, 0.0142], ["N", 0.0082, 0.841, 0.0125], ["N", 0.0097, 0.3315, 0.0134], ["Ga", 0.1682, 0.669, 0.0572], ["Ga", 0.3324, 0.0008, 0.0558], ["Ga", 0.1672, 0.167, 0.0546], ["Ga", 0.3342, 0.5002, 0.0563], ["Ga", 0.4992, 0.8347, 0.058], ["Ga", 0.4997, 0.3329, 0.0566], ["Ga", 0.6685, 0.6676, 0.0568], ["Ga", 0.8352, 0.002, 0.0565], ["Ga", 0.6672, 0.1667, 0.0564], ["Ga", 0.8337, 0.4999, 0.0567], ["Ga", 0.0018, 0.835, 0.0558], ["Ga", 0.0015, 0.332, 0.0563], ["N", 0.0, 0.5, 0.0704], ["N", 0.1667, 0.8333, 0.0704], ["N", 0.0, 0.0, 0.0704], ["N", 0.1667, 0.3333, 0.0704], ["N", 0.3333, 0.6667, 0.0704], ["N", 0.3333, 0.1667, 0.0704], ["N", 0.5, 0.5, 0.0704], ["N", 0.6667, 0.8333, 0.0704], ["N", 0.5, 0.0, 0.0704], ["N", 0.6667, 0.3333, 0.0704], ["N", 0.8333, 0.6667, 0.0704], ["N", 0.8333, 0.1667, 0.0704], ["Ga", 0.0, 0.5, 0.113], ["Ga", 0.1667, 0.8333, 0.113], ["Ga", 0.0, 0.0, 0.113], ["Ga", 0.1667, 0.3333, 0.113], ["Ga", 0.3333, 0.6667, 0.113], ["Ga", 0.3333, 0.1667, 0.113], ["Ga", 0.5, 0.5, 0.113], ["Ga", 0.6667, 0.8333, 0.113], ["Ga", 0.5, 0.0, 0.113], ["Ga", 0.6667, 0.3333, 0.113], ["Ga", 0.8333, 0.6667, 0.113], ["Ga", 0.8333, 0.1667, 0.113], ["N", 0.1667, 0.6667, 0.1269], ["N", 0.3333, 1.0, 0.1269], ["N", 0.1667, 0.1667, 0.1269], ["N", 0.3333, 0.5, 0.1269], ["N", 0.5, 0.8333, 0.1269], ["N", 0.5, 0.3333, 0.1269], ["N", 0.6667, 0.6667, 0.1269], ["N", 0.8333, 1.0, 0.1269], ["N", 0.6667, 0.1667, 0.1269], ["N", 0.8333, 0.5, 0.1269], ["N", 0.0, 0.8333, 0.1269], ["N", 1.0, 0.3333, 0.1269], ["Ga", 0.1667, 0.6667, 0.1694], ["Ga", 0.3333, 1.0, 0.1694], ["Ga", 0.1667, 0.1667, 0.1694], ["Ga", 0.3333, 0.5, 0.1694], ["Ga", 0.5, 0.8333, 0.1694], ["Ga", 0.5, 0.3333, 0.1694], ["Ga", 0.6667, 0.6667, 0.1694], ["Ga", 0.8333, 1.0, 0.1694], ["Ga", 0.6667, 0.1667, 0.1694], ["Ga", 0.8333, 0.5, 0.1694], ["Ga", 0.0, 0.8333, 0.1694], ["Ga", 1.0, 0.3333, 0.1694], ["N", 0.0, 0.5, 0.1834], ["N", 0.1667, 0.8333, 0.1834], ["N", 0.0, 0.0, 0.1834], ["N", 0.1667, 0.3333, 0.1834], ["N", 0.3333, 0.6667, 0.1834], ["N", 0.3333, 0.1667, 0.1834], ["N", 0.5, 0.5, 0.1834], ["N", 0.6667, 0.8333, 0.1834], ["N", 0.5, 0.0, 0.1834], ["N", 0.6667, 0.3333, 0.1834], ["N", 0.8333, 0.6667, 0.1834], ["N", 0.8333, 0.1667, 0.1834], ["Ga", 0.0, 0.5, 0.2259], ["Ga", 0.1667, 0.8333, 0.2259], ["Ga", 0.0, 0.0, 0.2259], ["Ga", 0.1667, 0.3333, 0.2259], ["Ga", 0.3333, 0.6667, 0.2259], ["Ga", 0.3333, 0.1667, 0.2259], ["Ga", 0.5, 0.5, 0.2259], ["Ga", 0.6667, 0.8333, 0.2259], ["Ga", 0.5, 0.0, 0.2259], ["Ga", 0.6667, 0.3333, 0.2259], ["Ga", 0.8333, 0.6667, 0.2259], ["Ga", 0.8333, 0.1667, 0.2259], ["N", 0.1667, 0.6667, 0.2398], ["N", 0.3333, 1.0, 0.2398], ["N", 0.1667, 0.1667, 0.2398], ["N", 0.3333, 0.5, 0.2398], ["N", 0.5, 0.8333, 0.2398], ["N", 0.5, 0.3333, 0.2398], ["N", 0.6667, 0.6667, 0.2398], ["N", 0.8333, 1.0, 0.2398], ["N", 0.6667, 0.1667, 0.2398], ["N", 0.8333, 0.5, 0.2398], ["N", 0.0, 0.8333, 0.2398], ["N", 1.0, 0.3333, 0.2398], ["H", 0.3333, 1.0, 0.262], ["H", 0.1667, 0.1667, 0.262], ["H", 0.3333, 0.5, 0.262], ["H", 0.5, 0.8333, 0.262], ["H", 0.6667, 0.6667, 0.262], ["H", 0.6667, 0.1667, 0.262], ["H", 0.8333, 0.5, 0.262], ["H", 0.0, 0.8333, 0.262], ["H", 1.0, 0.3333, 0.262], ["Al", 0.8102, 0.2886, 0.9298], ["O", 0.412, 0.085, 0.7564], ["O", 0.2506, 0.3978, 0.9562], ["O", 0.6319, 0.882, 0.9674], ["Al", 0.0601, 0.8975, 0.7193], ["Al", 0.2844, 0.3882, 0.7907], ["Al", 0.5248, 0.7708, 0.9357], ["O", 0.6844, 0.3471, 0.6487], ["O", 0.9441, 0.9374, 0.7026], ["Al", 0.1408, 0.5849, 0.7902], ["O", 0.1241, 0.6243, 0.6939], ["O", 0.2067, 0.4589, 0.8743], ["O", 0.6766, 0.3538, 0.7901], ["O", 0.9853, 0.3288, 0.6934], ["O", 0.1772, 0.6148, 0.7516], ["Sc", 0.561, 0.0722, 0.7837], ["O", 0.5326, 0.5652, 0.864], ["Al", 0.1964, 0.1335, 0.8249], ["Al", 0.645, 0.9491, 0.6631], ["Al", 0.4157, 0.4086, 0.9406], ["O", 0.3667, 0.6978, 0.962], ["O", 0.2627, 0.0222, 0.81], ["O", 0.9547, 0.0394, 0.8943], ["O", 0.2211, 0.3052, 0.8264], ["O", 0.7709, 0.5972, 0.8558], ["O", 0.125, 0.7162, 0.8087], ["O", 0.1459, 0.5954, 0.9176], ["O", 0.1716, 0.8006, 0.9561], ["O", 0.1911, 0.8521, 0.6497], ["Al", 0.7882, 0.9912, 0.9484], ["O", 0.6358, 0.1869, 0.9169], ["O", 0.1922, 0.3747, 0.7562], ["O", 0.0365, 0.0146, 0.65], ["O", 0.2051, 0.8462, 0.8582], ["Sc", 0.9982, 0.6816, 0.8527], ["O", 0.5783, 0.9644, 0.7517], ["O", 0.4526, 0.668, 0.743], ["O", 0.9815, 0.4328, 0.7999], ["O", 0.0065, 0.5143, 0.8603], ["O", 0.4753, 0.0376, 0.8641], ["Al", 0.2742, 0.5306, 0.7361], ["O", 0.248, 0.5253, 0.8049], ["O", 0.2134, 0.969, 0.6982], ["O", 0.3517, 0.0375, 0.9142], ["O", 0.6365, 0.8897, 0.699], ["Al", 0.8801, 0.1362, 0.8798], ["O", 0.7394, 0.8596, 0.8387], ["O", 0.66, 0.3367, 0.9604], ["O", 0.2395, 0.2035, 0.7825], ["O", 0.7408, 0.6283, 0.9141], ["Al", 0.8418, 0.506, 0.6592], ["O", 0.3757, 0.237, 0.957], ["O", 0.157, 0.3359, 0.6526], ["O", 0.9698, 0.7126, 0.7251], ["Al", 0.722, 0.5086, 0.9424], ["O", 0.3793, 0.8591, 0.7051], ["O", 0.4601, 0.4711, 0.779], ["O", 0.5301, 0.3819, 0.9131], ["O", 0.768, 0.4762, 0.6949], ["O", 0.5651, 0.5265, 0.9617], ["Al", 0.6149, 0.3124, 0.6845], ["O", 0.715, 0.6972, 0.7002], ["Sc", 0.0943, 0.3862, 0.8343], ["Sc", 0.4213, 0.07, 0.7138], ["O", 0.6786, 0.561, 0.7501], ["Al", 0.2388, 0.5469, 0.9435], ["Al", 0.0431, 0.5991, 0.7279], ["Al", 0.5602, 0.0325, 0.8958], ["O", 0.8655, 0.4709, 0.9267], ["Al", 0.1842, 0.0052, 0.6623], ["O", 0.827, 0.1678, 0.9565], ["O", 0.6316, 0.1795, 0.7017], ["O", 0.321, 0.1675, 0.6498], ["Al", 0.6216, 0.4725, 0.7844], ["Sc", 0.5725, 0.9134, 0.8417], ["O", 0.1633, 0.2025, 0.705], ["Al", 0.3895, 0.588, 0.8771], ["Sc", 0.8237, 0.2509, 0.7202], ["O", 0.1143, 0.9844, 0.7518], ["O", 0.8951, 0.4494, 0.7424], ["O", 0.9914, 0.8251, 0.8849], ["Sc", 0.995, 0.1453, 0.681], ["O", 0.2291, 0.1031, 0.8642], ["O", 0.7716, 0.2003, 0.7641], ["O", 0.9272, 0.9614, 0.9583], ["Al", 0.67, 0.6635, 0.6632], ["Al", 0.2682, 0.8707, 0.8221], ["O", 0.6998, 0.0353, 0.8781], ["O", 0.4638, 0.8782, 0.9189], ["Al", 0.4992, 0.198, 0.9379], ["Al", 0.5935, 0.6596, 0.7643], ["Al", 0.2627, 0.0646, 0.7732], ["O", 0.4393, 0.7447, 0.8604], ["O", 0.986, 0.4933, 0.6484], ["Al", 0.1336, 0.4771, 0.674], ["O", 0.9316, 0.2913, 0.9021], ["Al", 0.6395, 0.5229, 0.8855], ["Al", 0.5005, 0.8339, 0.7258], ["O", 0.4331, 0.9138, 0.8096], ["O", 0.7026, 0.0162, 0.8041], ["Al", 0.2665, 0.7723, 0.6741], ["O", 0.675, 0.6399, 0.8013], ["O", 0.4561, 0.2746, 0.6993], ["O", 0.4986, 0.9541, 0.6503], ["O", 0.4609, 0.041, 0.9627], ["Al", 0.8693, 0.0261, 0.8195], ["O", 0.514, 0.5077, 0.653], ["O", 0.2792, 0.6452, 0.6516], ["O", 0.8649, 0.0872, 0.727], ["Al", 0.0441, 0.9912, 0.8696], ["Al", 0.024, 0.6143, 0.944], ["Al", 0.0644, 0.4668, 0.8906], ["O", 0.6634, 0.8075, 0.6474], ["Al", 0.341, 0.9066, 0.9391], ["Al", 0.6823, 0.6801, 0.8385], ["O", 0.8145, 0.6455, 0.6479], ["Al", 0.783, 0.6054, 0.7199], ["O", 0.2771, 0.4917, 0.6991], ["O", 0.0162, 0.0029, 0.8318], ["Sc", 0.3255, 0.342, 0.6813], ["Al", 0.7674, 0.0252, 0.7652], ["Sc", 0.0809, 0.1618, 0.7496], ["O", 0.8823, 0.6505, 0.9609], ["Sc", 0.875, 0.8335, 0.9181], ["Al", 0.7771, 0.88, 0.7162], ["O", 0.8076, 0.0983, 0.6527], ["O", 0.0713, 0.5087, 0.9656], ["O", 0.7236, 0.837, 0.7533], ["O", 0.4108, 0.5872, 0.918], ["O", 0.9353, 0.0787, 0.7823], ["O", 0.9337, 0.1842, 0.8435], ["Al", 0.313, 0.0104, 0.8759], ["O", 0.7062, 0.8583, 0.9206], ["Al", 0.8359, 0.3692, 0.7778]]}, "structure_after_r2scan": {"lattice_angstrom": [[9.567, 5.524, 0.0], [-9.567, 5.524, 0.0], [0.0, 0.0, 45.983]], "sites_fractional": [["Ga", 0.9976, 0.4936, 0.6086], ["Ga", 0.1668, 0.8281, 0.6093], ["Ga", 0.9998, 0.9985, 0.6105], ["Ga", 0.1619, 0.3277, 0.6121], ["Ga", 0.3261, 0.6604, 0.6128], ["Ga", 0.3301, 0.165, 0.6101], ["Ga", 0.496, 0.4944, 0.612], ["Ga", 0.6629, 0.8249, 0.6071], ["Ga", 0.4948, 0.9909, 0.6111], ["Ga", 0.6612, 0.3256, 0.6087], ["Ga", 0.8314, 0.6638, 0.6073], ["Ga", 0.8267, 0.1545, 0.6131], ["N", 0.1634, 0.6617, 0.5956], ["N", 0.3329, 0.9981, 0.5964], ["N", 0.1644, 0.1659, 0.5958], ["N", 0.3297, 0.4957, 0.598], ["N", 0.4932, 0.8235, 0.5961], ["N", 0.497, 0.3305, 0.5965], ["N", 0.6619, 0.6578, 0.5952], ["N", 0.8319, 0.994, 0.596], ["N", 0.6637, 0.1591, 0.5972], ["N", 0.8299, 0.4945, 0.5955], ["N", 0.0001, 0.8309, 0.5964], ["N", 0.993, 0.3228, 0.5974], ["Ga", 0.1671, 0.6664, 0.5536], ["Ga", 0.3341, 0.0004, 0.554], ["Ga", 0.1666, 0.1674, 0.5539], ["Ga", 0.3328, 0.4998, 0.555], ["Ga", 0.4979, 0.8316, 0.5539], ["Ga", 0.4993, 0.3334, 0.5539], ["Ga", 0.6653, 0.6649, 0.5532], ["Ga", 0.8341, 0.0003, 0.5538], ["Ga", 0.6667, 0.165, 0.5544], ["Ga", 0.8332, 0.4992, 0.5533], ["Ga", 0.0007, 0.834, 0.5537], ["Ga", 0.9991, 0.3308, 0.5545], ["N", 0.0, 0.5, 0.5398], ["N", 0.1667, 0.8333, 0.5398], ["N", 0.0, 0.0, 0.5398], ["N", 0.1667, 0.3333, 0.5398], ["N", 0.3333, 0.6667, 0.5398], ["N", 0.3333, 0.1667, 0.5398], ["N", 0.5, 0.5, 0.5398], ["N", 0.6667, 0.8333, 0.5398], ["N", 0.5, 0.0, 0.5398], ["N", 0.6667, 0.3333, 0.5398], ["N", 0.8333, 0.6667, 0.5398], ["N", 0.8333, 0.1667, 0.5398], ["Ga", 0.0, 0.5, 0.4972], ["Ga", 0.1667, 0.8333, 0.4972], ["Ga", 0.0, 0.0, 0.4972], ["Ga", 0.1667, 0.3333, 0.4972], ["Ga", 0.3333, 0.6667, 0.4972], ["Ga", 0.3333, 0.1667, 0.4972], ["Ga", 0.5, 0.5, 0.4972], ["Ga", 0.6667, 0.8333, 0.4972], ["Ga", 0.5, 0.0, 0.4972], ["Ga", 0.6667, 0.3333, 0.4972], ["Ga", 0.8333, 0.6667, 0.4972], ["Ga", 0.8333, 0.1667, 0.4972], ["N", 0.1667, 0.6667, 0.4833], ["N", 0.3333, 1.0, 0.4833], ["N", 0.1667, 0.1667, 0.4833], ["N", 0.3333, 0.5, 0.4833], ["N", 0.5, 0.8333, 0.4833], ["N", 0.5, 0.3333, 0.4833], ["N", 0.6667, 0.6667, 0.4833], ["N", 0.8333, 1.0, 0.4833], ["N", 0.6667, 0.1667, 0.4833], ["N", 0.8333, 0.5, 0.4833], ["N", 0.0, 0.8333, 0.4833], ["N", 1.0, 0.3333, 0.4833], ["Ga", 0.1667, 0.6667, 0.4407], ["Ga", 0.3333, 1.0, 0.4407], ["Ga", 0.1667, 0.1667, 0.4407], ["Ga", 0.3333, 0.5, 0.4407], ["Ga", 0.5, 0.8333, 0.4407], ["Ga", 0.5, 0.3333, 0.4407], ["Ga", 0.6667, 0.6667, 0.4407], ["Ga", 0.8333, 1.0, 0.4407], ["Ga", 0.6667, 0.1667, 0.4407], ["Ga", 0.8333, 0.5, 0.4407], ["Ga", 0.0, 0.8333, 0.4407], ["Ga", 1.0, 0.3333, 0.4407], ["N", 0.0, 0.5, 0.4268], ["N", 0.1667, 0.8333, 0.4268], ["N", 0.0, 0.0, 0.4268], ["N", 0.1667, 0.3333, 0.4268], ["N", 0.3333, 0.6667, 0.4268], ["N", 0.3333, 0.1667, 0.4268], ["N", 0.5, 0.5, 0.4268], ["N", 0.6667, 0.8333, 0.4268], ["N", 0.5, 0.0, 0.4268], ["N", 0.6667, 0.3333, 0.4268], ["N", 0.8333, 0.6667, 0.4268], ["N", 0.8333, 0.1667, 0.4268], ["Ga", 0.0, 0.5, 0.3842], ["Ga", 0.1667, 0.8333, 0.3842], ["Ga", 0.0, 0.0, 0.3842], ["Ga", 0.1667, 0.3333, 0.3842], ["Ga", 0.3333, 0.6667, 0.3842], ["Ga", 0.3333, 0.1667, 0.3842], ["Ga", 0.5, 0.5, 0.3842], ["Ga", 0.6667, 0.8333, 0.3842], ["Ga", 0.5, 0.0, 0.3842], ["Ga", 0.6667, 0.3333, 0.3842], ["Ga", 0.8333, 0.6667, 0.3842], ["Ga", 0.8333, 0.1667, 0.3842], ["N", 0.1667, 0.6667, 0.3703], ["N", 0.3333, 1.0, 0.3703], ["N", 0.1667, 0.1667, 0.3703], ["N", 0.3333, 0.5, 0.3703], ["N", 0.5, 0.8333, 0.3703], ["N", 0.5, 0.3333, 0.3703], ["N", 0.6667, 0.6667, 0.3703], ["N", 0.8333, 1.0, 0.3703], ["N", 0.6667, 0.1667, 0.3703], ["N", 0.8333, 0.5, 0.3703], ["N", 0.0, 0.8333, 0.3703], ["N", 1.0, 0.3333, 0.3703], ["H", 0.3333, 1.0, 0.3481], ["H", 0.1667, 0.1667, 0.3481], ["H", 0.3333, 0.5, 0.3481], ["H", 0.5, 0.8333, 0.3481], ["H", 0.6667, 0.6667, 0.3481], ["H", 0.6667, 0.1667, 0.3481], ["H", 0.8333, 0.5, 0.3481], ["H", 0.0, 0.8333, 0.3481], ["H", 1.0, 0.3333, 0.3481], ["Ga", 0.0104, 0.5019, 0.0033], ["Ga", 0.1697, 0.8353, 0.9983], ["Ga", 0.9929, 0.9991, 0.9966], ["Ga", 0.1803, 0.3439, 0.9965], ["Ga", 0.3401, 0.6766, 0.0021], ["Ga", 0.3394, 0.1771, 0.9966], ["Ga", 0.5139, 0.5097, 0.0008], ["Ga", 0.6624, 0.84, 0.0039], ["Ga", 0.4991, 0.0072, 0.9997], ["Ga", 0.6676, 0.3368, 0.0005], ["Ga", 0.844, 0.6712, 0.0], ["Ga", 0.8353, 0.1739, 0.9991], ["N", 0.1723, 0.6747, 0.0154], ["N", 0.3294, 0.0061, 0.0133], ["N", 0.1662, 0.169, 0.0098], ["N", 0.3425, 0.5074, 0.0137], ["N", 0.4972, 0.8428, 0.0168], ["N", 0.5028, 0.3378, 0.0146], ["N", 0.6784, 0.6777, 0.0141], ["N", 0.8355, 0.008, 0.0139], ["N", 0.6691, 0.1709, 0.0135], ["N", 0.8386, 0.5008, 0.0143], ["N", 0.006, 0.8409, 0.0124], ["N", 0.0076, 0.3317, 0.0134], ["Ga", 0.1681, 0.669, 0.0571], ["Ga", 0.3321, 0.0007, 0.0557], ["Ga", 0.1668, 0.1669, 0.0544], ["Ga", 0.3342, 0.5004, 0.0562], ["Ga", 0.4988, 0.8347, 0.0578], ["Ga", 0.4996, 0.333, 0.0565], ["Ga", 0.6684, 0.6677, 0.0567], ["Ga", 0.8349, 0.0021, 0.0563], ["Ga", 0.6668, 0.1667, 0.0562], ["Ga", 0.8334, 0.4997, 0.0566], ["Ga", 0.0017, 0.8351, 0.0556], ["Ga", 0.0013, 0.3319, 0.0562], ["N", 0.0, 0.5, 0.0704], ["N", 0.1667, 0.8333, 0.0704], ["N", 0.0, 0.0, 0.0704], ["N", 0.1667, 0.3333, 0.0704], ["N", 0.3333, 0.6667, 0.0704], ["N", 0.3333, 0.1667, 0.0704], ["N", 0.5, 0.5, 0.0704], ["N", 0.6667, 0.8333, 0.0704], ["N", 0.5, 0.0, 0.0704], ["N", 0.6667, 0.3333, 0.0704], ["N", 0.8333, 0.6667, 0.0704], ["N", 0.8333, 0.1667, 0.0704], ["Ga", 0.0, 0.5, 0.113], ["Ga", 0.1667, 0.8333, 0.113], ["Ga", 0.0, 0.0, 0.113], ["Ga", 0.1667, 0.3333, 0.113], ["Ga", 0.3333, 0.6667, 0.113], ["Ga", 0.3333, 0.1667, 0.113], ["Ga", 0.5, 0.5, 0.113], ["Ga", 0.6667, 0.8333, 0.113], ["Ga", 0.5, 0.0, 0.113], ["Ga", 0.6667, 0.3333, 0.113], ["Ga", 0.8333, 0.6667, 0.113], ["Ga", 0.8333, 0.1667, 0.113], ["N", 0.1667, 0.6667, 0.1269], ["N", 0.3333, 1.0, 0.1269], ["N", 0.1667, 0.1667, 0.1269], ["N", 0.3333, 0.5, 0.1269], ["N", 0.5, 0.8333, 0.1269], ["N", 0.5, 0.3333, 0.1269], ["N", 0.6667, 0.6667, 0.1269], ["N", 0.8333, 1.0, 0.1269], ["N", 0.6667, 0.1667, 0.1269], ["N", 0.8333, 0.5, 0.1269], ["N", 0.0, 0.8333, 0.1269], ["N", 1.0, 0.3333, 0.1269], ["Ga", 0.1667, 0.6667, 0.1694], ["Ga", 0.3333, 1.0, 0.1694], ["Ga", 0.1667, 0.1667, 0.1694], ["Ga", 0.3333, 0.5, 0.1694], ["Ga", 0.5, 0.8333, 0.1694], ["Ga", 0.5, 0.3333, 0.1694], ["Ga", 0.6667, 0.6667, 0.1694], ["Ga", 0.8333, 1.0, 0.1694], ["Ga", 0.6667, 0.1667, 0.1694], ["Ga", 0.8333, 0.5, 0.1694], ["Ga", 0.0, 0.8333, 0.1694], ["Ga", 1.0, 0.3333, 0.1694], ["N", 0.0, 0.5, 0.1834], ["N", 0.1667, 0.8333, 0.1834], ["N", 0.0, 0.0, 0.1834], ["N", 0.1667, 0.3333, 0.1834], ["N", 0.3333, 0.6667, 0.1834], ["N", 0.3333, 0.1667, 0.1834], ["N", 0.5, 0.5, 0.1834], ["N", 0.6667, 0.8333, 0.1834], ["N", 0.5, 0.0, 0.1834], ["N", 0.6667, 0.3333, 0.1834], ["N", 0.8333, 0.6667, 0.1834], ["N", 0.8333, 0.1667, 0.1834], ["Ga", 0.0, 0.5, 0.2259], ["Ga", 0.1667, 0.8333, 0.2259], ["Ga", 0.0, 0.0, 0.2259], ["Ga", 0.1667, 0.3333, 0.2259], ["Ga", 0.3333, 0.6667, 0.2259], ["Ga", 0.3333, 0.1667, 0.2259], ["Ga", 0.5, 0.5, 0.2259], ["Ga", 0.6667, 0.8333, 0.2259], ["Ga", 0.5, 0.0, 0.2259], ["Ga", 0.6667, 0.3333, 0.2259], ["Ga", 0.8333, 0.6667, 0.2259], ["Ga", 0.8333, 0.1667, 0.2259], ["N", 0.1667, 0.6667, 0.2398], ["N", 0.3333, 1.0, 0.2398], ["N", 0.1667, 0.1667, 0.2398], ["N", 0.3333, 0.5, 0.2398], ["N", 0.5, 0.8333, 0.2398], ["N", 0.5, 0.3333, 0.2398], ["N", 0.6667, 0.6667, 0.2398], ["N", 0.8333, 1.0, 0.2398], ["N", 0.6667, 0.1667, 0.2398], ["N", 0.8333, 0.5, 0.2398], ["N", 0.0, 0.8333, 0.2398], ["N", 1.0, 0.3333, 0.2398], ["H", 0.3333, 1.0, 0.262], ["H", 0.1667, 0.1667, 0.262], ["H", 0.3333, 0.5, 0.262], ["H", 0.5, 0.8333, 0.262], ["H", 0.6667, 0.6667, 0.262], ["H", 0.6667, 0.1667, 0.262], ["H", 0.8333, 0.5, 0.262], ["H", 0.0, 0.8333, 0.262], ["H", 1.0, 0.3333, 0.262], ["Al", 0.8025, 0.2883, 0.9294], ["O", 0.402, 0.0804, 0.7565], ["O", 0.2471, 0.3986, 0.9564], ["O", 0.6276, 0.8819, 0.9674], ["Al", 0.0518, 0.8951, 0.7193], ["Al", 0.2756, 0.3862, 0.7907], ["Al", 0.5186, 0.7721, 0.9354], ["O", 0.6787, 0.3449, 0.6488], ["O", 0.9361, 0.936, 0.7029], ["Al", 0.1307, 0.5818, 0.7902], ["O", 0.1143, 0.6201, 0.694], ["O", 0.1981, 0.4562, 0.8745], ["O", 0.6705, 0.3574, 0.791], ["O", 0.9771, 0.3249, 0.6937], ["O", 0.1683, 0.612, 0.7517], ["Sc", 0.5487, 0.0643, 0.7835], ["O", 0.5245, 0.563, 0.8643], ["Al", 0.1881, 0.1322, 0.8243], ["Al", 0.6407, 0.9474, 0.6632], ["Al", 0.4117, 0.4096, 0.9405], ["O", 0.3626, 0.6972, 0.9619], ["O", 0.2534, 0.0182, 0.81], ["O", 0.9475, 0.0403, 0.8938], ["O", 0.2133, 0.304, 0.8264], ["O", 0.7627, 0.5962, 0.8556], ["O", 0.1134, 0.7121, 0.8089], ["O", 0.1407, 0.5948, 0.9175], ["O", 0.1674, 0.8003, 0.9562], ["O", 0.1865, 0.8503, 0.6498], ["Al", 0.7829, 0.9913, 0.9481], ["O", 0.6285, 0.1864, 0.9165], ["O", 0.1828, 0.3715, 0.7565], ["O", 0.0321, 0.0132, 0.65], ["O", 0.1972, 0.8447, 0.8583], ["Sc", 0.9898, 0.6807, 0.8522], ["O", 0.5678, 0.9606, 0.751], ["O", 0.4434, 0.6651, 0.743], ["O", 0.9722, 0.4292, 0.7996], ["O", 0.9991, 0.5143, 0.8603], ["O", 0.467, 0.0372, 0.864], ["Al", 0.2651, 0.5272, 0.7364], ["O", 0.2386, 0.5235, 0.8049], ["O", 0.2057, 0.9678, 0.6985], ["O", 0.3431, 0.0385, 0.9141], ["O", 0.6288, 0.8858, 0.6989], ["Al", 0.8718, 0.136, 0.8793], ["O", 0.7314, 0.8581, 0.8393], ["O", 0.6582, 0.3371, 0.9601], ["O", 0.2297, 0.1996, 0.7827], ["O", 0.7361, 0.6285, 0.9138], ["Al", 0.8357, 0.5025, 0.6596], ["O", 0.3725, 0.2388, 0.9572], ["O", 0.1506, 0.3331, 0.6527], ["O", 0.9616, 0.7098, 0.7252], ["Al", 0.7184, 0.5091, 0.942], ["O", 0.3704, 0.8551, 0.7047], ["O", 0.4506, 0.4682, 0.7788], ["O", 0.5258, 0.3818, 0.9133], ["O", 0.7593, 0.4727, 0.6951], ["O", 0.5619, 0.5266, 0.9616], ["Al", 0.6063, 0.309, 0.6844], ["O", 0.7081, 0.6943, 0.7004], ["Sc", 0.0857, 0.3844, 0.8341], ["Sc", 0.4138, 0.0662, 0.714], ["O", 0.671, 0.5607, 0.7504], ["Al", 0.235, 0.5468, 0.9431], ["Al", 0.034, 0.5957, 0.728], ["Al", 0.5532, 0.0324, 0.8953], ["O", 0.861, 0.4715, 0.9261], ["Al", 0.179, 0.0032, 0.6624], ["O", 0.8211, 0.1676, 0.9564], ["O", 0.6236, 0.1765, 0.7017], ["O", 0.3157, 0.1651, 0.6499], ["Al", 0.6131, 0.4733, 0.7846], ["Sc", 0.5628, 0.9098, 0.8416], ["O", 0.1549, 0.1994, 0.7051], ["Al", 0.3809, 0.5852, 0.8771], ["Sc", 0.8146, 0.2478, 0.7204], ["O", 0.1048, 0.9814, 0.7519], ["O", 0.8863, 0.4462, 0.7425], ["O", 0.9829, 0.8259, 0.884], ["Sc", 0.9876, 0.1431, 0.681], ["O", 0.2216, 0.1023, 0.8638], ["O", 0.7583, 0.197, 0.7644], ["O", 0.922, 0.9613, 0.958], ["Al", 0.6647, 0.661, 0.6634], ["Al", 0.2579, 0.8662, 0.822], ["O", 0.6921, 0.0343, 0.8778], ["O", 0.4574, 0.8796, 0.9188], ["Al", 0.4941, 0.1996, 0.9375], ["Al", 0.5842, 0.6581, 0.7643], ["Al", 0.253, 0.0609, 0.7733], ["O", 0.4311, 0.7426, 0.861], ["O", 0.9793, 0.4891, 0.6485], ["Al", 0.1251, 0.4731, 0.6743], ["O", 0.9232, 0.2903, 0.9018], ["Al", 0.6335, 0.5223, 0.8853], ["Al", 0.4917, 0.83, 0.7252], ["O", 0.4218, 0.9063, 0.8096], ["O", 0.6916, 0.0105, 0.8038], ["Al", 0.2563, 0.7666, 0.6743], ["O", 0.664, 0.6404, 0.8014], ["O", 0.4482, 0.271, 0.6995], ["O", 0.497, 0.9553, 0.65], ["O", 0.4559, 0.0425, 0.9625], ["Al", 0.8593, 0.0236, 0.8193], ["O", 0.5089, 0.5058, 0.653], ["O", 0.2721, 0.6422, 0.6517], ["O", 0.8545, 0.084, 0.7273], ["Al", 0.0367, 0.9922, 0.869], ["Al", 0.0192, 0.6129, 0.9438], ["Al", 0.0563, 0.4659, 0.8905], ["O", 0.6595, 0.8055, 0.6474], ["Al", 0.3351, 0.9089, 0.9388], ["Al", 0.673, 0.6788, 0.8385], ["O", 0.809, 0.6421, 0.6481], ["Al", 0.7751, 0.6023, 0.7202], ["O", 0.2678, 0.488, 0.6995], ["O", 0.008, 0.0031, 0.8314], ["Sc", 0.3174, 0.3397, 0.682], ["Al", 0.7573, 0.0223, 0.7649], ["Sc", 0.0715, 0.1585, 0.7498], ["O", 0.8781, 0.6472, 0.9611], ["Sc", 0.868, 0.8347, 0.917], ["Al", 0.7687, 0.8766, 0.7163], ["O", 0.8032, 0.0958, 0.6525], ["O", 0.067, 0.5086, 0.9655], ["O", 0.7138, 0.8347, 0.7532], ["O", 0.4044, 0.5862, 0.9181], ["O", 0.925, 0.0769, 0.7822], ["O", 0.9234, 0.1829, 0.843], ["Al", 0.3048, 0.0095, 0.8756], ["O", 0.6994, 0.8593, 0.9203], ["Al", 0.8252, 0.3666, 0.7779]]}, "definitions": "The barrier for holes is the channel's valence edge less the insulator's, and that for electrons is the insulator's conduction edge less the channel's. By our own rule, the glass's valence edge passes over one filled level for every 20 anions, which in oxides usually puts it 0.2 to 0.7 eV under the highest, and with nitrogen can put it further. Its conduction edge passes over up to as many empty levels that are spread over fewer than ten atoms.", "run_times": ["r²SCAN and HSE06 on the channel's crystal (4 atoms): 11 s on 16 vCPUs (Intel Xeon).", "melt, quench and vibrations of the glass with PET-MAD, 6 runs (125 atoms): 2,991 to 3,122 s each on 4 vCPUs (AMD EPYC).", "r²SCAN relaxation of the glass in the DFT code, 6 runs (125 atoms): 108 to 453 s each on 16 vCPUs (AMD EPYC, Intel Xeon).", "levels of the glass in the DFT code, once with HSE06 and twice with dielectric-dependent PBE0, 6 runs (125 atoms): 178 to 411 s each on 16 vCPUs (AMD EPYC, Intel Xeon).", "melt and quench of the insulator on the channel with PET-MAD, 10 runs (302 atoms): 1,037 to 1,952 s each on 16 vCPUs (AMD EPYC, Intel Xeon).", "r²SCAN relaxation of the stack in the DFT code, 10 runs (392 atoms): 285 to 1,495 s each on 16 vCPUs (AMD EPYC, Intel Xeon)."]}